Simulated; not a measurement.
{"formula": "C20H18CdN2O10", "space_group": "P-1", "property": "relaxed structure and formation energy", "method": {"name": "r²SCAN+rVV10", "program": "dft", "known_error": "On molecular and organic crystals with hydrogen in our tests, none with a Hubbard U, it put 14 formation energies 0.1 eV per atom below their measured enthalpies, and made volumes 5% too small, on average. Its competing phases and elements may have used one too. Put on one zero, their energies agreed within 0.13 meV per atom in nine of ten, but about one magnetic run in fifty ended in another state."}, "notes": ["The hull is built from a list of measured and predicted phases of these elements, in the same method. Most of those were relaxed by a learned potential and then loosely by DFT, which in a few left the potential's cell as it was.", "The formation energy leaves out zero-point energy, which matters with so much hydrogen, and in our tests those of compounds rich in N–H bonds lay 0.06 to 0.19 eV per atom below their measured enthalpies.", "An organic compound can lie far above the hull and still keep, since its bonds change only over high barriers.", "The groups are judged by their atoms' distances, and leave out bonds to metals.", "A label such as H1 counts that element's sites, in the structure's order.", "The formation energy is relative to N₂ molecules, H₂ molecules, hcp Cd, graphite and O₂ molecules.", "Our list of phases has no other structure of this formula, so none was compared.", "The gap in r²SCAN+rVV10 is typically 20 to 30% too narrow, by our tests."], "structure": {"cell": {"a": 7.815, "b": 8.058, "c": 8.281, "alpha": 84.93, "beta": 71.61, "gamma": 86.08}, "sites": [["N", "2i", 0.4489, 0.7743, 0.6341], ["H", "2i", 0.0658, 0.5992, 0.6165], ["H", "2i", 0.0991, 0.6517, 0.3964], ["H", "2i", 0.2042, 0.3175, 0.703], ["H", "2i", 0.2995, 0.1711, -0.0298], ["H", "2i", 0.3007, 1.0117, 0.0946], ["H", "2i", 0.3419, 0.5198, 0.1814], ["H", "2i", 0.3299, 0.8495, 0.6653], ["H", "2i", 0.3933, 0.6851, 0.8855], ["H", "2i", 0.4909, 0.1402, 0.6194], ["Cd", "1a", 0, 0, 0], ["C", "2i", 0.0426, 0.6076, 0.0325], ["C", "2i", 0.0533, 0.9709, 0.5983], ["C", "2i", 0.0846, 0.5481, 0.4935], ["C", "2i", 0.1283, 0.4435, 0.9842], ["C", "2i", 0.129, 0.9856, 0.4113], ["C", "2i", 0.2506, 0.4352, 0.4485], ["C", "2i", 0.2909, 0.324, 0.5723], ["C", "2i", 0.3662, 0.4355, 0.2815], ["C", "2i", 0.4447, 0.2225, 0.5291], ["C", "2i", 0.4857, 0.6743, 0.758], ["O", "2i", 0.0954, 0.7365, 0.0738], ["O", "2i", 0.1211, 0.9341, 0.717], ["O", "2i", 0.2872, 0.0486, 0.9818], ["O", "2i", 0.2821, 0.3779, 0.9632], ["O", "2i", 0.2827, 0.9681, 0.308]], "relaxed_in": "r²SCAN+rVV10", "before_relaxation": {"source": "a measured one from the Crystallography Open Database", "space_group": "P-1", "cell": {"a": 8.009, "b": 8.186, "c": 8.377, "alpha": 85.3, "beta": 71.49, "gamma": 83.15}, "sites": [["N", "2i", 0.4459, 0.7699, 0.6435], ["H", "2i", 0.0641, 0.5934, 0.5995], ["H", "2i", 0.0852, 0.6365, 0.4085], ["H", "2i", 0.2256, 0.3259, 0.6725], ["H", "2i", 0.279, 0.1387, 0.0144], ["H", "2i", 0.3114, 0.9731, 0.0569], ["H", "2i", 0.3324, 0.5045, 0.1967], ["H", "2i", 0.3487, 0.8335, 0.6712], ["H", "2i", 0.4195, 0.6793, 0.8741], ["H", "2i", 0.4879, 0.1607, 0.5961], ["Cd", "1a", 0, 0, 0], ["C", "2i", 0.0429, 0.6065, 0.0239], ["C", "2i", 0.0524, 0.9757, 0.5976], ["C", "2i", 0.0792, 0.5466, 0.4925], ["C", "2i", 0.1259, 0.4399, 0.9817], ["C", "2i", 0.1272, 0.9812, 0.4134], ["C", "2i", 0.2501, 0.4349, 0.443], ["C", "2i", 0.2987, 0.329, 0.5613], ["C", "2i", 0.3601, 0.4331, 0.2789], ["C", "2i", 0.4534, 0.2291, 0.5156], ["C", "2i", 0.4907, 0.6736, 0.7623], ["O", "2i", 0.0969, 0.7351, 0.0538], ["O", "2i", 0.12, 0.9455, 0.7155], ["O", "2i", 0.2778, 0.0409, 0.9881], ["O", "2i", 0.2785, 0.3688, 0.9577], ["O", "2i", 0.2777, 0.9595, 0.3119]]}}, "values": {"formation_energy_eV_per_atom": -0.401, "energy_above_hull_meV_per_atom": 238, "cohesive_energy_eV_per_atom": 5.02, "band_gap_eV": 1.9, "gap_is_direct": false, "least_direct_gap_eV": 2.0, "density_g_per_cm3": 1.88, "volume_Å3_per_atom": 9.66, "magnetic_order": "none", "covalent_groups_of_non_metals_per_formula_unit": {"C12H14N2": 1, "H2O": 2, "C4O4": 2}, "dimensions_of_bonding": 2, "is_polar": false, "nearest_neighbours_Å": {"H–O": 0.99, "N–H": 1.05, "H–C": 1.08, "C–O": 1.24, "C–C": 1.37, "Cd–O": 2.26}, "neighbours": {"N": "1 H at 1.05 Å and 2 C at 1.34 Å (C–N–C 123°)", "H1, H2, H3, H6, H8 and H9": "1 C at 1.08 to 1.10 Å", "H4 and H5": "1 O at 0.99 Å, facing 1 O at 1.66 to 1.73 Å (O–H···O 168 to 170°)", "H7": "1 N at 1.05 Å, facing 1 O at 1.66 Å (N–H···O 169°)", "Cd": "6 O (2 at 2.26, 2 at 2.30 and 2 at 2.33 Å) [CdO₆ octahedron, angles 80 to 100°]", "C1, C2, C4 and C5": "1 O at 1.24 to 1.26 Å and 2 C at 1.47 Å", "C3": "2 H at 1.09 and 1.10 Å (108° apart) and 2 C at 1.50 and 1.55 Å (C–C–C 111°)", "C6": "3 C (1 at 1.39, 1 at 1.40 and 1 at 1.50 Å)", "C7 and C8": "1 H at 1.08 Å and 2 C at 1.37 to 1.40 Å (C–C–C 120°)", "C9 and C10": "1 H at 1.08 to 1.09 Å, 1 N at 1.34 Å and 1 C at 1.37 to 1.38 Å (N–C–C 119 to 120°)", "O1 and O2": "1 C at 1.25 to 1.26 Å and 1 Cd at 2.30 to 2.33 Å (C–O–Cd 122 to 127°)", "O3": "2 H at 0.99 Å (105° apart) and 1 Cd at 2.26 Å", "O4 and O5": "1 C at 1.24 to 1.25 Å"}, "lowest_mixture_of_other_formulas": [{"formula": "C", "share_of_atoms": 0.363}, {"formula": "(NH4)2CO3·H2O", "space_group": "Pnma", "share_of_atoms": 0.333, "formation_energy_eV_per_atom": -0.855, "structure_is_from": "OQMD"}, {"formula": "H2O", "space_group": "R-3", "share_of_atoms": 0.206, "formation_energy_eV_per_atom": -1.067, "structure_is_from": "the Materials Project"}, {"formula": "CdCO3", "space_group": "R-3c", "share_of_atoms": 0.049, "formation_energy_eV_per_atom": -1.547, "structure_is_from": "the Materials Project"}, {"formula": "Cd(OH)2", "space_group": "Cm", "share_of_atoms": 0.049, "formation_energy_eV_per_atom": -1.19, "structure_is_from": "the Materials Project"}], "energy_above_that_mixture_meV_per_atom": 238}, "measured": ["Measured at 291 K: a = 8.009 Å, b = 8.186 Å, c = 8.377 Å, α = 85.30°, β = 71.49° and γ = 83.15° (CrystEngComm, 2009; COD 7200422). The relaxed volume is 4.7% smaller. In the measured cell, the relaxed fractional coordinates put every atom but H within 0.17 Å of its measured place, and every H within 0.45 Å. A measured place of H is often rough, above all where it was found with X-rays, which hardly see H and put it too near the atom that it is bonded to."], "notes_on_the_results": {"notes": ["DFT reaches this structure both by itself and after a learned potential has taken the relaxation's first steps. No distortion of lower symmetry was looked for, except any that an order of spins or orbitals brings, so the crystal may be unstable against one.", "The strongest bonds, judged by their lengths, form layers and separate C₁₂H₁₄N₂ groups, and the shortest contact between those is H–O at 1.66 Å. Between atoms other than H it is N–O at 2.70 Å.", "No moments survive from a start with parallel spins.", "The band gap is indirect, from the zone-boundary point k = (0.5, 0, 0) to the zone-boundary point k = (0.5, 0.5, 0.5). The least direct gap lies at a point near k = (0.29, 0.11, 0.12). Here k is in the reciprocal axes of the conventional cell."]}, "run_times": {"relaxation_and_ground_state": ["The learned potential PET-MAD, first guess at the structure, which DFT may not use (51 atoms): 38 s on 4 vCPUs (AMD EPYC).", "r²SCAN+rVV10 single point, 2 runs (51 atoms, 3×3×3 k-mesh, spin-polarised): 16 to 19 s each on 16 vCPUs (AMD EPYC).", "r²SCAN+rVV10 relaxation, 5 runs (51 atoms): from 13 s (3×3×3 k-mesh, 2 steps) to 50 s (3×3×3 k-mesh, 15 steps) on 16 vCPUs (AMD EPYC), summing to 2.2 min.", "r²SCAN+rVV10 single point with band energies, 3 runs (51 atoms, 3×3×3 k-mesh): from 15 s (bands at 44 k-points) to 25 s (bands at 108 k-points) on 16 vCPUs (AMD EPYC), summing to 55 s.", "Together these used 62 vCPU-minutes."]}}